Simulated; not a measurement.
{"formula": "Pr5Zr3Ni16As12", "space_group": "P-62m", "property": "Bader charges", "method": {"name": "r²SCAN, with Bader's analysis of the density", "program": "our DFT code", "known_error": "In our tests on ten compounds of lanthanides with 4f in the core, our DFT code's charge on the lanthanide was 0.03 to 0.08 e higher than VASP's, and no other element's differed by more."}, "notes": ["Sites are numbered by element in the order of the structure's list, and are given only where an element's atoms differ by 0.05 e or more.", "A Bader charge is not an oxidation state: in a salt it's usually smaller, and in an alloy it also counts how the atoms share the space.", "Our own script averages the atoms' charges, and gives any maximum of the density on a bond between two like atoms of a non-metal or metalloid to those atoms.", "Electrons between the atoms, as in an electride, count as an atom's unless the density has a maximum there.", "The remaining notes are on the crystal's structure and ground state.", "Pr is calculated as trivalent, with its 4f electrons held in the core, so their moment and levels are left out. Its PAW file is pslibrary's, regenerated with an added f projector that was set by agreement with VASP."], "values": {"mean_charges_e": {"Pr": 1.56, "Zr": 1.64, "Ni": -0.16, "As": -0.85}, "charges_of_unlike_sites_e": {"Ni1": -0.41, "Ni2": -0.19, "Ni3": -0.13, "Ni4": -0.12, "As1": -0.87, "As2": -0.79, "As3": -0.88}, "mean_basin_volumes_Å3": {"Pr": 18.9, "Zr": 13.3, "Ni": 13.1, "As": 18.7}}, "structure": {"cell": {"a": 12.789, "c": 4.009}, "sites": [["Pr", "2c", "1/3", "2/3", 0], ["Pr", "3g", 0.1902, 0, 0.5], ["Zr", "3f", 0.5741, 0, 0], ["Ni", "1a", 0, 0, 0], ["Ni", "3g", 0.7249, 0, 0.5], ["Ni", "6j", 0.1877, 0.808, 0], ["Ni", "6k", 0.1179, 0.488, 0.5], ["As", "3f", 0.3663, 0, 0], ["As", "3f", 0.8196, 0, 0], ["As", "6k", 0.1727, 0.7004, 0.5]], "relaxed_in": "r²SCAN", "starting_structure": "a calculated one from the Materials Project"}, "ground_state": {"method": "r²SCAN", "program": "our DFT code", "energy_above_hull_meV_per_atom": 0, "magnetic_order_without_4f_moments": "none"}, "run_times": {"this_property": ["Our DFT code, r²SCAN single point with Bader charges (36 atoms, 192 k-points): 76 s on 16 vCPUs (AMD EPYC)."]}}